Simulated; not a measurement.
{"formula": "TlCoVS3", "space_group": "P2_1/m", "property": "magnetic ground state among collinear orders", "method": {"name": "r²SCAN", "program": "dft", "known_error": "On insulators without a U in our tests, it told rightly whether a magnet has a net moment or is an antiferromagnet in 124 of 135, missed measured ordered moments by 0.4 μB on average, and gave an order to 9 of 22 that really have none. Its competing phases and elements may have used any of our builds. Put on one zero, their energies agreed within 0.13 meV per atom in nine of ten, but about one magnetic run in fifty ended in another state."}, "notes": ["The moments are spins alone, and a site's is that within a sphere whose radius is about 0.4 of its atom's shortest bond.", "A label such as S1 counts that element's sites, in the structure's order.", "The values with spin–orbit coupling rest on a further run, with no atom moved and the spins started along c. All the others leave it out.", "r²SCAN's large moments can open a gap in a chalcogenide or pnictide of Fe, Co or Ni that is really a metal, as FeSe is, though a real gap may also be over twice as wide."], "caution": "Some of these results are doubtful; see the notes after them.", "structure": {"cell": {"a": 7.859, "b": 3.568, "c": 9.551, "beta": 112.79}, "sites": [["Tl", "2e", 0.0208, 0.25, 0.2314], ["Co", "2e", 0.4501, 0.25, 0.8825], ["V", "2e", 0.541, 0.25, 0.3409], ["S", "2e", 0.2464, 0.25, 0.6482], ["S", "2e", 0.3526, 0.25, 0.0769], ["S", "2e", 0.6538, 0.25, 0.6191]], "relaxed_in": "r²SCAN", "starting_structure": "a calculated one from the Alexandria database"}, "values": {"magnetic_order": "antiferromagnetic", "kind_of_order_is_decided_in_this_method": true, "net_moment_μB_per_formula_unit": 0.0, "site_moments_μB": {"Co": [1.92, -1.92], "V": [1.57, -1.57], "S1": [0.1, -0.1], "S2": [0.07, -0.07], "S3": [0.06, -0.06]}, "with_spin_orbit": {"sizes_of_spin_moments_μB": {"Co": 1.92, "V": 1.57}}, "without_it_on_the_same_k_points": {"sizes_of_spin_moments_μB": {"Co": 1.92, "V": 1.57}}, "list_of_orders": [{"order": "the ground state's order (spins opposed in all of the Co–Co pairs at 2.73 Å, all of the Co–V pairs at 2.80 Å, none of the V–V pairs at 3.79 Å and none at 6.89 Å)", "energy_meV_per_magnetic_atom": -168}, {"order": "spins opposed in all of the Co–Co pairs at 2.73 Å, all of the Co–V pairs at 2.80 Å, none of the V–V pairs at 3.79 Å and all at 6.89 Å", "energy_meV_per_magnetic_atom": -168}, {"order": "spins opposed in all of the Co–Co pairs at 2.73 Å, all of the Co–V pairs at 2.80 Å, all of the V–V pairs at 3.79 Å and all at 6.89 Å", "energy_meV_per_magnetic_atom": -164}, {"order": "Co opposed to V (spins opposed in none of the Co–Co pairs at 2.73 Å, all of the Co–V pairs at 2.80 Å, none of the V–V pairs at 3.79 Å and none at 6.89 Å)", "energy_meV_per_magnetic_atom": -114}, {"order": "parallel spins (1.5 μB on Co)", "energy_meV_per_magnetic_atom": 0}]}, "ground_state": {"method": "r²SCAN", "program": "dft", "energy_above_hull_meV_per_atom": 28}, "notes_on_the_results": {"notes": ["By their coarse meshes of k-points, the list's energies can be several meV off.", "Spins are opposed in all of the Co–Co pairs at 2.73 Å and in all of the Co–V pairs at 2.80 Å.", "This is the lowest state found from 41 collinear starts. The list's distances and energies, per Co or V atom, are from rougher runs with fewer k-points, on one structure close to the final one. With the two compared states relaxed and with the full k-points, this state lies 18.2 meV per Co or V atom below the state that parallel spins led to. The list leaves out further states, from −96 up. In the list, the states at −114 and 0 are metals."]}}